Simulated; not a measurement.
{"formula": "Ag2Ga2TeS3", "space_group": "C2", "property": "point defect", "of": {"defect": "F on Te's site"}, "method": {"name": "r²SCAN supercell at one k-point, searched from several starting structures in PBEsol, corrected for its size, and set against HSE06's band edges", "program": "VASP 6.6.1, with our DFT code for the band edges and the permittivity, and pydefect 0.10.1 for the correction"}, "notes": ["Charges from +1 to −1 were calculated, in a supercell of 48 atoms whose images lie 10.7 Å apart. There, at one mean-value k-point, away from Γ, VASP relaxed nine defect structures with PBEsol, and then, with r²SCAN, the best at each charge that the defect held. A relaxation stops, often at its first step in the second functional, once it is predicted to gain under 4 meV more in the first or 8 meV in the second, and that gain is counted. One that runs out of steps may have up to 50 meV left. The size correction (after Kumagai and Oba) uses a static permittivity of 9.7 to 10.4 by axis.", "F₂ is taken as no richer than at 1000 K and 1 bar, and all else is at 0 K.", "Only the nearest neighbours are listed, so longer bonds may be left out.", "The remaining notes are on the crystal's structure and ground state.", "r²SCAN puts Cu's and Ag's filled d levels too high, so such a compound's gap is typically 0.6 to 1.1 eV too narrow, and can close."], "values": {"host_band_gap_eV": 1.92, "stable_charges": [1, -1], "transition_levels": [{"charges": "+1/-1", "above_valence_band_eV": 1.44, "below_conduction_band_eV": 0.48}], "formation_energy_with_fermi_level_at_valence_band_top_eV": {"+1": 0.27, "-1": 3.14}, "formation_energy_with_fermi_level_in_mid_gap_eV": 1.22, "growth_for_these_energies": {"favours_the_defect": "most", "chemical_potentials_from_elements_at_0_K_eV": {"F": -3.68, "Te": -0.39}, "in_equilibrium_with": ["the phases into which the crystal would decompose, in its place", "elemental Ag", "solid AgGaS₂ from the Materials Project", "solid AgGaTe₂ from the Materials Project", "solid GaF₃ from the Materials Project", "solid GaS from the Materials Project"]}}, "structure": {"cell": {"a": 12.124, "b": 5.797, "c": 6.044, "beta": 117.53}, "sites": [["Ag", "4c", 0.143, 0, 0.8735], ["Ga", "4c", 0.1292, 0.4557, 0.3928], ["Te", "2a", 0, 0.703, 0], ["S", "2b", 0, 0.2462, 0.5], ["S", "4c", 0.2492, 0.7123, 0.7033]], "relaxed_in": "r²SCAN", "starting_structure": "a calculated one, made by putting other elements into a structure from the Materials Project or the Crystallography Open Database and relaxing it with the learned potential PET-OMat"}, "ground_state": {"method": "r²SCAN", "program": "our DFT code", "energy_above_hull_meV_per_atom": 25, "magnetic_order": "none"}, "notes_on_the_results": {"notes": ["Aligned by the mean electrostatic potential, HSE06's valence-band top lies 0.41 eV below r²SCAN's, and its conduction-band bottom 0.19 eV above r²SCAN's, whose gap is 1.31 eV with the supercell's settings. These values leave out spin–orbit coupling, which narrows the ground state's gap by 0.02 eV. Unless it is said below, a deep level stays put while those edges move, so its depth changes by that edge's shift.", "The level (+1/−1) takes more than one electron at once (negative U), and there the charge 0 lies 0.20 eV higher with its electron self-trapped (and its self-interaction taken out).", "At a charge of +1, it has 2 Ga at 2.01 Å, where Te had 2 Ga at 2.59 Å and 2 Ag at 2.79 Å (of which 2 Ag are now 3.91 Å away), and lies 1.0 Å off the site. At a charge of −1, it has 1 Ga at 1.83 Å and 2 Ag at 2.76 to 2.80 Å, where Te had 2 Ga at 2.59 Å and 2 Ag at 2.79 Å (of which 1 Ga is now 2.88 Å away), and lies 1.1 Å off the site, and one Ag atom has moved 0.9 Å towards the defect's site.", "These energies put the crystal 25 meV per atom above its competing phases of other formulas, which is within the functional's error, so it is taken as level with them, which narrows the chemical potentials' range or fixes them.", "The following capture's numbers are only for information, and aren't settled, since one of its two states is never stable. At a charge of 0 the defect can capture a hole from the valence-band top, which frees 1.64 eV. The atoms then move, by 9.4 amu^½ Å in mass-weighted distance, and give 0.87 eV to phonons, so the emission peaks at 0.77 eV. Of that relaxation, 0.06 eV is the correction for the cell's size, mostly for the ions' polarisation beyond it. The motion and its forces are only those within the cell. By the forces that set off that motion, the phonons' mean energy is 22 meV, and so the Huang–Rhys factor is 40. That makes the band 0.32 eV wide at half its height in the cold, and 0.51 eV at 300 K. The two states' parabolas cross 0.17 eV up, which is the classical barrier to capture without light. Any error in HSE06's gap passes into these energies. This capture is at the level (+1/0), 1.64 eV above the valence-band top and 0.28 eV below the conduction-band bottom. That isn't among the levels above, since the state at a charge of 0 misses being stable by 0.20 eV where it comes nearest. In that state the electron traps itself. 36% of its orbital is on one Ga, with 28% in all on three S nearby. The Ga's bond to F, of 2.00 Å, lengthens by 0.44 Å, and its 3 bonds to S, of 2.26 to 2.30 Å, lengthen by between 0.10 and 0.14 Å. The Ga moves 0.24 Å relative to those neighbours.", "With the Fermi level at the valence-band top, the formation energy is 1.90 eV at a charge of 0. By these runs that charge is never stable."], "on_the_method": {"known_error": "Twenty donors' levels were 0.15 eV from measured ones on average, but the seven deeper than 0.1 eV were 0.4 off and the worst 1.4; formation energies were 0.5 eV off for Schottky and Frenkel pairs, nearly all in halides, and a like calculation of neutral oxygen vacancies was 0.8 eV off."}}, "run_times": {"this_property": ["Our DFT code, r²SCAN single point (8 atoms, 60 k-points): 7 s on 4 vCPUs (Intel Xeon).", "Our DFT code, HSE06 single point with band energies (8 atoms, 75 k-points, bands at 3 k-points): 1.9 min on 16 vCPUs (Intel Xeon).", "Our DFT code, r²SCAN single point with band energies (8 atoms, 5×5×5 k-mesh, bands at 4 k-points): 16 s on 4 vCPUs (Intel Xeon).", "Our DFT code, r²SCAN DFPT Γ-point phonons, permittivity and Born charges with their ground state (8 atoms, 120 k-points, 8×8×8 k-mesh for the density and further k-points of its own for the field's response): 99 s on 16 vCPUs (AMD EPYC).", "pydefect, finite-size charge corrections, 11 runs: 2 to 3 s each on 4 vCPUs (AMD EPYC), summing to 28 s.", "Its runs, timed or not, include those on the perfect crystal, and any on an element, but not those behind its hull of competing phases."]}}